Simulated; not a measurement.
{"formula": "TlHF2", "space_group": "I4/mcm", "property": "spin–orbit splittings at the band edges", "method": {"name": "r²SCAN with spin–orbit coupling", "program": "dft", "known_error": "In our tests on 11 semiconductors with no atom heavier than tellurium, r²SCAN's split-off energies were typically 5% under the measured ones (in Carrier and Wei, arXiv:cond-mat/0403409), while its gaps are usually too narrow, and its spin splittings have had only one test against measurement (Sakano et al., arXiv:1205.3005)."}, "notes": ["The bands, and so the gap, were made self-consistent with spin–orbit coupling, with no atom moved.", "The crystal has an inversion, which with time reversal keeps every level twofold, so no band's spins are split.", "Coordinates of k are in the reciprocal axes of the conventional cell.", "The remaining notes are on the crystal's structure and ground state.", "Without spin–orbit coupling, the gap in r²SCAN of a halide of Tl or Pb is typically about 10% too narrow.", "With spin–orbit coupling a gap in r²SCAN is usually too narrow, so it needn't be nearer the real one than the gap without."], "structure": {"cell": {"a": 5.827, "c": 7.2}, "sites": [["Tl", "4a", 0, 0, 0.25], ["H", "4d", 0, 0.5, 0], ["F", "8h", 0.1382, 0.6382, 0]], "relaxed_in": "r²SCAN", "starting_structure": "a calculated one, made by putting other elements into a structure from the Materials Project or the Crystallography Open Database and relaxing it with the learned potential PET-OMat"}, "values": {"r²SCAN_gap_without_the_coupling_eV": 3.84, "r²SCAN_gap_with_the_coupling_eV": 3.67, "valence_top_at": "zone-boundary point k = (0, 0, 1)", "conduction_bottom_at": "zone-boundary point k = (0.5, 0.5, 0)", "valence_spin_splitting_meV": 0, "valence_spin_splitting_coefficient_α_eV_Å": 0, "conduction_spin_splitting_meV": 0, "conduction_spin_splitting_coefficient_α_eV_Å": 0}, "ground_state": {"method": "r²SCAN", "program": "dft", "energy_above_hull_meV_per_atom": 0, "magnetic_order": "none"}, "notes_on_the_results": {"notes": ["Without the coupling, neither edge is a threefold level that lies clear of the other bands, so no split-off energy is given."]}, "run_times": {"this_property": ["r²SCAN+SOC single point with band energies (8 atoms, 72 k-points, with a search for the band edges over many further k-points): 14 s on 16 vCPUs (Intel Xeon)."]}}